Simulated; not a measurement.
{"material": "amorphous SiO₂/largely crystalline HfO₂ with an oxide layer of 75% Sc and 25% P", "family": "dipole layers between amorphous silica and largely crystalline hafnia", "design": {"dopant": "P", "codopant": "Sc", "share": 75}, "added_cations_1e14_per_cm2": {"P": 1.81, "Sc": 5.44}, "method": "Learned potentials made this structure. NEP89 quenched the two films, and PET-MAD relaxed them, and then, with every mass set to 25 u, melted the middle of the stack at 5000 K, held it at 3200 K for 4.5 ps, cooled it to 1400 K in 9 ps and then to 100 K, and relaxed it. r²SCAN at 500 eV (PAW, Γ point, dipole correction) then relaxed it for up to 12 steps, towards 0.12 eV/Å. Atoms tagged 0 stayed where the potentials put them, and those tagged 2 moved as one body. The undoped stacks' and crystalline oxides' values were calculated beforehand in the DFT code, with the same PAW files. A threshold shift is the vacuum step of a blank, which is the same stack with a layer of HfO₂, less this stack's. In trials with P alone, no chain of bonds joined the silica to the hafnia in 3 of 16 cells. The shift of such a cell is that of two separate faces with the oxide between them, and not of a bonded gate stack.", "check_against_measurements": "This method missed its check: for six elements, differences between mean shifts were 0.32 V off, where 0.25 was allowed and predicting no change gives 0.44. That supports a large change's direction, and not its size. The other quantities are unchecked. No measured shift was compared for P. Measured with Sc alone, in other stacks: −0.05 V for a whole film of its oxide, with fixed charge taken out (Adachi et al., ECS Transactions 11(4), 157, 2007).", "limits": "There is no silicon channel, gate metal or fixed charge, and the layer was put at the interface by hand. The potentials have no explicit long-range electrostatics. PET-MAD's energies favour large dipoles more than r²SCAN's do, so it probably exaggerates differences between layers. The slab's free faces can set its gap. The melt's height is fixed by an assumed volume for each oxide, which the added thickness mostly repeats.", "note": "This is one small glass. Its step scatters from glass to glass by 0.6 to 1.2 V, depending on the layer, so only the mean of many is a prediction. A state's shares are as the DFT code divides it among the atoms, and another division would give other shares.", "zero_of_the_shifts": "The blank only adds HfO₂ to HfO₂, which should shift nothing, yet its vacuum step lies 0.26 ± 0.05 V from that of the stack with no layer, for an unknown cause. So the zero of these shifts is unsure by about that much, and those from the blank were mostly more negative than the measured ones. This layer's mean shift is negative from the blank and positive from the stack with no layer, so the calculation doesn't show which way it moves a threshold.", "threshold_shift_of_all_cells_V": {"mean": -0.219, "standard_error": 0.077, "cells": 128, "mean_from_the_stack_with_no_layer": 0.046}, "r2SCAN": {"vacuum_step_hafnia_less_silica_eV": -2.555, "slab_gap_eV": 3.511, "highest_filled_state_shares": {"O": 0.96, "Si": 0.04, "Hf": 0.0, "Sc": 0.0, "P": 0.0}, "lowest_empty_state_shares": {"O": 0.39, "Si": 0.0, "Hf": 0.61, "Sc": 0.0, "P": 0.0}, "threshold_shift_V": 0.865, "largest_force_left_eV_per_angstrom": 0.52, "dopants": {"P": {"effective_coordination_number": 3.97, "oxygen_bond_angstrom": 1.534, "share_of_its_oxygens_on_Si": 0.38, "share_of_its_oxygens_on_Hf": 0.0}, "Sc": {"effective_coordination_number": 4.12, "oxygen_bond_angstrom": 2.027, "share_of_its_oxygens_on_Si": 0.25, "share_of_its_oxygens_on_Hf": 0.62}}, "Si_O_Si_bridges": 43, "oxygens_on_one_Si": 11, "O_O_bonds": 0}, "structure_from_the_learned_potentials": {"cell_angstrom": [10.5, 10.5, 29.0], "elements": "O O O O O O O O O Si O O Si Si O Si Si Si O O O O O O O Si O O O O O Si O O O O O O O O O O Si Si Si O Si O O O Si O O O Si Si O O Si Si Si O Si O Si Si O O Si O Si Si O Hf O O O O O O O Hf Hf O O O Hf Hf O Hf O O O Hf Hf O Hf O O O Hf O O O O O O Hf O O O O Hf O O Hf O Hf Hf O O O O Hf O Hf O O O O O Hf O Hf Hf O Hf Hf O Hf O Hf O O O Sc P O O O Sc Sc O P O O O O O O O Sc O O Sc Sc", "tags": "1001000100101011101011011101100011011110001100100000001011101111101100002221211212211121211222111111121212112122211111221221121112222212212221221111111111111111111111", "positions_angstrom": [[0.476, 1.499, 9.889], [7.977, 2.748, 6.812], [0.426, 9.484, 7.394], [0.284, 0.441, 12.072], [2.584, 2.646, 5.684], [4.185, 0.449, 6.145], [9.515, 9.741, 5.207], [1.454, 5.576, 9.701], [2.039, 4.202, 7.71], [7.746, 1.691, 8.007], [4.133, 7.994, 13.795], [6.371, 1.012, 7.55], [1.934, 1.035, 9.416], [0.568, 9.525, 5.768], [0.14, 4.217, 14.057], [5.278, 4.973, 9.615], [1.558, 6.014, 11.248], [9.56, 9.828, 8.182], [6.839, 8.461, 10.066], [1.297, 8.131, 5.27], [8.327, 6.268, 10.071], [5.808, 0.343, 10.318], [8.597, 4.931, 5.57], [9.224, 8.93, 12.342], [7.481, 2.213, 9.514], [5.011, 4.706, 14.932], [0.085, 3.268, 6.182], [8.364, 4.414, 12.499], [5.744, 6.132, 10.688], [8.351, 9.051, 7.426], [9.152, 0.88, 8.012], [5.559, 10.349, 6.803], [7.757, 2.786, 14.401], [0.111, 5.799, 11.956], [2.138, 6.81, 7.446], [2.234, 9.984, 9.819], [9.705, 9.522, 9.796], [6.534, 2.408, 12.016], [1.935, 2.343, 13.065], [9.245, 4.48, 8.154], [2.243, 1.184, 7.836], [7.773, 6.522, 7.521], [10.009, 4.41, 12.581], [2.8, 8.922, 10.885], [9.147, 3.828, 6.646], [1.614, 5.299, 5.387], [7.168, 3.489, 13.1], [8.038, 7.598, 5.185], [1.598, 0.23, 5.434], [6.657, 4.666, 8.781], [1.607, 3.85, 6.192], [4.051, 5.562, 8.704], [10.165, 6.702, 6.55], [6.602, 9.758, 5.664], [6.973, 1.395, 10.809], [1.216, 6.734, 6.111], [2.571, 1.926, 10.754], [1.946, 7.587, 11.104], [5.539, 9.356, 9.654], [2.69, 1.112, 6.267], [7.076, 7.025, 10.781], [2.672, 5.074, 11.935], [9.556, 10.184, 11.297], [4.312, 8.64, 10.418], [0.97, 1.889, 11.565], [8.066, 5.465, 8.702], [4.733, 3.698, 10.402], [8.228, 0.575, 11.386], [8.619, 6.443, 6.148], [5.19, 9.317, 8.035], [2.451, 5.576, 8.458], [8.099, 9.102, 5.814], [5.59, 3.941, 21.998], [4.121, 7.442, 23.385], [2.825, 2.195, 23.76], [4.128, 5.97, 19.181], [5.267, 9.191, 23.811], [1.708, 5.682, 20.169], [3.455, 4.409, 14.613], [8.12, 3.943, 21.808], [9.368, 5.803, 19.828], [6.707, 5.691, 22.289], [1.456, 2.195, 22.286], [1.598, 7.492, 18.253], [4.73, 0.785, 18.698], [6.57, 7.408, 18.18], [1.458, 9.193, 22.283], [0.342, 5.71, 18.307], [0.018, 2.191, 23.812], [3.061, 0.269, 19.688], [7.389, 4.35, 17.808], [2.826, 9.196, 23.758], [2.824, 5.698, 23.759], [4.12, 0.442, 23.388], [8.23, 4.065, 19.66], [7.455, 2.186, 20.055], [3.037, 4.128, 19.622], [4.674, 3.632, 18.536], [0.627, 2.103, 16.106], [6.799, 5.588, 20.034], [5.851, 9.461, 18.253], [2.87, 7.443, 21.801], [9.847, 3.673, 18.511], [5.265, 5.691, 23.811], [1.678, 9.242, 20.163], [8.075, 5.694, 23.765], [6.517, 1.427, 16.774], [4.742, 2.138, 17.145], [0.34, 3.944, 21.999], [1.851, 4.129, 18.076], [0.341, 7.444, 21.998], [0.019, 9.193, 23.811], [9.371, 7.443, 23.391], [9.571, 7.521, 17.996], [3.164, 1.975, 15.981], [5.802, 5.552, 18.066], [9.468, 9.069, 20.013], [0.293, 9.196, 18.43], [4.119, 3.941, 23.389], [8.121, 0.443, 21.806], [6.872, 9.207, 20.219], [8.077, 2.195, 23.766], [8.122, 7.442, 21.807], [1.725, 3.304, 14.818], [2.139, 2.205, 19.971], [6.708, 2.194, 22.291], [4.179, 8.975, 19.489], [9.12, 7.321, 14.242], [5.1, 9.135, 16.498], [2.87, 0.444, 21.802], [5.592, 0.444, 21.999], [9.373, 0.442, 23.389], [0.342, 0.443, 21.995], [1.456, 5.695, 22.285], [2.906, 7.464, 19.72], [5.267, 2.192, 23.815], [6.708, 9.193, 22.288], [8.342, 0.315, 19.694], [5.594, 7.442, 21.998], [9.37, 3.942, 23.392], [8.076, 9.196, 23.764], [8.212, 7.506, 19.566], [2.868, 3.944, 21.804], [0.018, 5.694, 23.813], [5.381, 6.097, 15.77], [1.726, 0.355, 16.027], [8.284, 8.137, 13.285], [1.629, 7.947, 14.048], [10.072, 0.76, 18.792], [5.619, 3.673, 16.031], [5.637, 8.068, 15.061], [7.608, 2.882, 16.299], [7.46, 7.176, 12.359], [2.845, 8.825, 13.78], [5.808, 4.398, 13.503], [7.721, 10.012, 18.021], [1.968, 0.245, 18.019], [2.933, 9.973, 14.764], [7.236, 8.925, 14.051], [0.392, 9.331, 16.371], [10.48, 3.175, 11.645], [0.215, 7.494, 15.467], [2.804, 9.564, 12.391], [0.408, 5.788, 16.359], [0.742, 2.308, 18.168], [3.63, 3.426, 11.949]]}, "structure_after_r2SCAN": {"cell_angstrom": [10.5, 10.5, 29.0], "elements": "O O O O O O O O O Si O O Si Si O Si Si Si O O O O O O O Si O O O O O Si O O O O O O O O O O Si Si Si O Si O O O Si O O O Si Si O O Si Si Si O Si O Si Si O O Si O Si Si O Hf O O O O O O O Hf Hf O O O Hf Hf O Hf O O O Hf Hf O Hf O O O Hf O O O O O O Hf O O O O Hf O O Hf O Hf Hf O O O O Hf O Hf O O O O O Hf O Hf Hf O Hf Hf O Hf O Hf O O O Sc P O O O Sc Sc O P O O O O O O O Sc O O Sc Sc", "tags": "1001000100101011101011011101100011011110001100100000001011101111101100002221211212211121211222111111121212112122211111221221121112222212212221221111111111111111111111", "positions_angstrom": [[0.425, 1.47, 9.84], [7.977, 2.748, 6.812], [0.426, 9.484, 7.394], [0.225, 0.522, 12.062], [2.584, 2.646, 5.684], [4.185, 0.449, 6.145], [9.515, 9.741, 5.207], [1.419, 5.535, 9.664], [2.039, 4.202, 7.71], [7.746, 1.691, 8.007], [4.283, 7.815, 13.455], [6.371, 1.012, 7.55], [1.914, 1.086, 9.405], [0.568, 9.525, 5.768], [-0.123, 4.263, 13.846], [5.27, 4.97, 9.634], [1.441, 6.081, 11.17], [9.56, 9.828, 8.182], [6.817, 8.458, 10.048], [1.297, 8.131, 5.27], [8.329, 6.295, 10.054], [5.744, 0.303, 10.29], [8.597, 4.931, 5.57], [9.402, 8.859, 12.29], [7.482, 2.172, 9.527], [4.952, 4.613, 14.732], [0.085, 3.268, 6.182], [8.201, 4.441, 12.238], [5.753, 6.138, 10.696], [8.351, 9.051, 7.426], [9.152, 0.88, 8.012], [5.559, 10.349, 6.803], [7.863, 2.894, 14.255], [-0.044, 5.871, 11.799], [2.138, 6.81, 7.446], [2.253, 10.054, 9.819], [9.742, 9.482, 9.775], [6.535, 2.269, 11.996], [1.765, 2.488, 12.974], [9.245, 4.48, 8.154], [2.243, 1.184, 7.836], [7.773, 6.522, 7.521], [9.844, 4.458, 12.344], [2.751, 8.913, 10.806], [9.147, 3.828, 6.646], [1.614, 5.299, 5.387], [7.128, 3.448, 12.942], [8.038, 7.598, 5.185], [1.598, 0.23, 5.434], [6.657, 4.666, 8.781], [1.607, 3.85, 6.192], [4.051, 5.562, 8.704], [10.165, 6.702, 6.55], [6.602, 9.758, 5.664], [6.951, 1.297, 10.772], [1.216, 6.734, 6.111], [2.489, 2.032, 10.706], [1.791, 7.648, 10.938], [5.497, 9.318, 9.641], [2.69, 1.112, 6.267], [7.074, 7.034, 10.762], [2.543, 5.222, 11.956], [9.585, 10.166, 11.254], [4.258, 8.58, 10.365], [0.89, 1.974, 11.494], [8.066, 5.465, 8.702], [4.707, 3.747, 10.485], [8.168, 0.406, 11.335], [8.619, 6.443, 6.148], [5.19, 9.317, 8.035], [2.451, 5.576, 8.458], [8.099, 9.102, 5.814], [5.997, 3.607, 21.543], [4.528, 7.108, 22.93], [3.232, 1.861, 23.306], [4.468, 5.647, 18.629], [5.674, 8.857, 23.356], [2.075, 5.387, 19.717], [3.416, 4.293, 14.38], [8.527, 3.609, 21.353], [9.742, 5.492, 19.396], [7.114, 5.357, 21.834], [1.863, 1.86, 21.831], [1.964, 7.179, 17.762], [4.938, 0.455, 18.179], [6.974, 7.052, 17.684], [1.864, 8.859, 21.828], [0.742, 5.337, 17.956], [0.425, 1.857, 23.357], [3.328, -0.052, 19.207], [7.686, 3.798, 17.371], [3.233, 8.862, 23.303], [3.231, 5.363, 23.304], [4.527, 0.107, 22.933], [8.56, 3.724, 19.218], [7.784, 1.879, 19.7], [3.435, 3.792, 19.216], [5.088, 3.201, 18.364], [0.488, 1.998, 15.791], [7.197, 5.269, 19.59], [6.126, 9.15, 17.878], [3.278, 7.109, 21.346], [10.28, 3.384, 18.253], [5.672, 5.357, 23.356], [2.011, 8.888, 19.711], [8.482, 5.36, 23.31], [6.22, 1.169, 15.735], [4.761, 1.884, 16.708], [0.747, 3.61, 21.544], [2.257, 3.775, 17.666], [0.748, 7.11, 21.543], [0.426, 8.859, 23.356], [9.778, 7.109, 22.936], [9.976, 7.038, 17.382], [3.019, 1.812, 15.822], [6.104, 5.116, 17.514], [9.729, 8.708, 19.334], [0.669, 8.889, 17.951], [4.526, 3.607, 22.934], [8.528, 0.109, 21.351], [7.269, 8.857, 19.7], [8.484, 1.861, 23.311], [8.529, 7.108, 21.352], [1.451, 3.537, 14.775], [2.474, 1.866, 19.562], [7.115, 1.859, 21.836], [4.517, 8.68, 19.125], [9.233, 7.167, 14.116], [5.275, 8.762, 16.213], [3.277, 0.109, 21.347], [5.999, 0.109, 21.544], [9.78, 0.108, 22.934], [0.749, 0.109, 21.54], [1.863, 5.361, 21.83], [3.276, 7.134, 19.235], [5.674, 1.858, 23.36], [7.115, 8.859, 21.833], [8.642, 0.036, 19.234], [6.001, 7.108, 21.543], [9.777, 3.608, 22.937], [8.483, 8.861, 23.309], [8.534, 7.08, 19.051], [3.275, 3.609, 21.349], [0.425, 5.359, 23.358], [5.493, 5.994, 15.459], [1.708, 0.247, 15.5], [8.443, 8.107, 13.224], [1.8, 7.641, 13.921], [10.366, 0.464, 18.383], [5.479, 3.698, 15.983], [5.833, 7.886, 14.684], [7.838, 2.156, 15.98], [7.459, 7.24, 12.348], [2.972, 8.579, 13.64], [5.739, 4.262, 13.343], [7.661, 10.392, 17.558], [2.181, -0.076, 17.549], [3.117, 9.637, 14.721], [7.512, 8.962, 14.064], [0.512, 9.109, 15.956], [10.36, 3.238, 11.436], [0.351, 7.132, 15.289], [2.762, 9.452, 12.355], [0.941, 5.233, 15.935], [1.083, 1.983, 17.786], [3.473, 3.544, 11.99]]}, "run_times": ["melt and quench of 2 cells with the learned potential PET-MAD, 64 runs (166 atoms): 2,189 to 5,757 s each on 4 vCPUs (AMD EPYC, Intel Xeon).", "r²SCAN relaxation, 128 runs (166 atoms): 149 to 872 s each on 16 vCPUs (AMD EPYC, Intel Xeon).", "HSE06 single point, 4 runs (166 atoms): 520 to 951 s each on 16 vCPUs (AMD EPYC, Intel Xeon)."]}